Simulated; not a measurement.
{"formula": "KTl2I3", "space_group": "Immm", "property": "electric field gradients and quadrupole couplings", "method": {"name": "r²SCAN+rVV10", "program": "dft", "known_error": "In our tests on 74 crystals, 83 quadrupole couplings of various elements lay typically 10% from the measured ones, and within 25% four times in five, though small ones can be far off."}, "notes": ["The gradients are for atoms at rest. Vzz is the tensor's principal value of largest size. A coupling is the size of eQVzz/h, for the isotope's tabulated quadrupole moment Q (Stone, IAEA, INDC(NDS)-0833, 2021). A site's number counts its element's sites in the structure's order.", "Spin–orbit coupling is left out, which can move the gradients at and beside Tl and I. In our tests it moved some heavy elements' by next to nothing, and Bi's in Bi₂Se₃ by over half.", "We haven't compared a gradient at Tl with measurement, so the known error doesn't cover it.", "The remaining notes are on the crystal's structure and ground state.", "Without spin–orbit coupling, the gap in r²SCAN+rVV10 of a halide of Tl or Pb is typically about 10% too narrow.", "With spin–orbit coupling a gap in r²SCAN+rVV10 is usually too narrow, so it needn't be nearer the real one than the gap without."], "structure": {"cell": {"a": 4.922, "b": 6.966, "c": 14.838}, "sites": [["K", "2a", 0, 0, 0], ["Tl", "4i", 0, 0, 0.3333], ["I", "2d", 0.5, 0, 0.5], ["I", "4j", 0.5, 0, 0.1659]], "relaxed_in": "r²SCAN+rVV10", "starting_structure": "a calculated one from the Alexandria database"}, "values": {"sites": {"K": {"Vzz_1e21_V_per_m2": -0.034, "asymmetry": 0.25, "isotope": "39K", "quadrupole_coupling_size_MHz": 0.05, "highest_NQR_line_MHz": 0.025}, "Tl": {"Vzz_1e21_V_per_m2": -0.93, "asymmetry": 0.22}, "I1": {"Vzz_1e21_V_per_m2": -8.29, "asymmetry": 0.03, "Vzz_axis": "along b (towards a neighbouring K)", "isotope": "127I", "quadrupole_coupling_size_MHz": 138, "highest_NQR_line_MHz": 41.3}, "I2": {"Vzz_1e21_V_per_m2": 4.51, "asymmetry": 0.2, "Vzz_axis": "along b (towards a neighbouring Tl)", "isotope": "127I", "quadrupole_coupling_size_MHz": 75.1, "highest_NQR_line_MHz": 22.4}}}, "ground_state": {"method": "r²SCAN+rVV10", "program": "dft", "energy_above_hull_meV_per_atom": 15, "magnetic_order": "none"}, "notes_on_the_results": {"notes": ["By Löwdin's projections, I1's p orbital along the axis of Vzz holds 1.90 electrons, and the two across it 1.75 each on average; I2's p orbital along the axis of Vzz holds 1.75 electrons, and the two across it 1.83 each on average. These counts move charge from anions to cations, so they compare only between sites with like neighbours, and to about 0.03 electron. In our tests an imbalance of under 0.2 electron followed the gradient poorly."]}, "run_times": {"this_property": ["r²SCAN+rVV10 single point with electric field gradients (6 atoms, 144 k-points): 24 s on 4 vCPUs (Intel Xeon).", "r²SCAN+rVV10 single point (6 atoms, 144 k-points): 28 s on 4 vCPUs (Intel Xeon).", "Together these used 3.5 vCPU-minutes."]}}